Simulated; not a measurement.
{"formula": "RbCuF3", "space_group": "I4/mcm", "property": "magnetic ground state among collinear orders", "method": {"name": "r²SCAN", "program": "dft", "known_error": "On insulators without a U in our tests, it told rightly whether a magnet has a net moment or is an antiferromagnet in 124 of 135, missed measured ordered moments by 0.4 μB on average, and gave an order to 9 of 22 that really have none. Its competing phases and elements may have used one too. Put on one zero, their energies agreed within 0.13 meV per atom in nine of ten, but about one magnetic run in fifty ended in another state."}, "notes": ["The moments are spins alone, and a site's is that within a sphere whose radius is about 0.4 of its atom's shortest bond.", "A label such as F2 counts that element's sites, in the structure's order."], "caution": "Some of these results are doubtful; see the notes after them.", "structure": {"cell": {"a": 6.012, "c": 7.861}, "sites": [["Rb", "4a", 0, 0, 0.25], ["Cu", "4d", 0, 0.5, 0], ["F", "4b", 0, 0.5, 0.25], ["F", "8h", 0.2206, 0.7206, 0]], "relaxed_in": "r²SCAN", "starting_structure": "a calculated one from the Materials Project"}, "values": {"magnetic_order": "antiferromagnetic", "kind_of_order_is_decided_in_this_method": true, "net_moment_μB_per_formula_unit": 0.0, "site_moments_μB": {"Cu": [0.72, -0.72], "F2": [0.06, -0.06]}, "list_of_orders": [{"order": "the ground state's order (spins opposed in all of the Cu–Cu pairs at 3.97 Å and none at 4.22 Å)", "energy_meV_per_magnetic_atom": -55}, {"order": "spins opposed in all of the Cu–Cu pairs at 3.97 Å and half at 4.22 Å", "energy_meV_per_magnetic_atom": -46}, {"order": "spins opposed in all of the Cu–Cu pairs at 3.97 Å and all at 4.22 Å", "energy_meV_per_magnetic_atom": -36}, {"order": "spins opposed in half of the Cu–Cu pairs at 3.97 Å and half at 4.22 Å", "energy_meV_per_magnetic_atom": -24}, {"order": "parallel spins", "energy_meV_per_magnetic_atom": 0}]}, "ground_state": {"method": "r²SCAN", "program": "dft", "energy_above_hull_meV_per_atom": 0}, "notes_on_the_results": {"notes": ["By their coarse meshes of k-points, the list's energies can be several meV off.", "Spins are opposed in all of the Cu–Cu pairs at 3.93 Å and in none at 4.25 Å. The spins form alternating (001) layers, 3.9 Å apart. The pairs that F bridges at over 140° are Cu–F–Cu at 3.93 Å (180°), all opposed; and Cu–F–Cu at 4.25 Å (180°), all parallel.", "This is the lowest state found from eight collinear starts. The list's distances and energies, per Cu, are from rougher runs with fewer k-points, on the structure relaxed from parallel spins. With the two compared states relaxed and with the full k-points, this state lies 59 meV per Cu below parallel spins. The list leaves out further states, from −0.1 up.", "Without a U, the gap in r²SCAN of a compound with moments on an open d shell can be several times too narrow."]}}